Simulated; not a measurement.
{"formula": "Y5Co5Al", "space_group": "Cmcm", "property": "relaxed structure and formation energy", "method": {"name": "r²SCAN", "program": "dft", "known_error": "On magnetic metals in our tests, it missed measured formation enthalpies by 0.08 eV per atom and volumes by 2% on average. Its competing phases and elements may have used any of our builds. Put on one zero, their energies agreed within 0.13 meV per atom in nine of ten, but about one magnetic run in fifty ended in another state."}, "notes": ["A learned potential took the relaxation's first steps, and DFT finished it. No distortion of lower symmetry was looked for, except any that an order of spins or orbitals brings, so the crystal may be unstable against one.", "The hull is built from a list of measured and predicted phases of these elements, in the same method. Most of those were relaxed by a learned potential and then loosely by DFT, which in a few left the potential's cell as it was.", "In our tests the cohesive energies of 22 transition metals missed by 0.4 eV per atom on average, and a compound carries its elements' errors in proportion.", "The states at the Fermi level are averaged over about 0.1 eV.", "A label such as Y1 counts that element's sites, in the structure's order.", "The formation energy is relative to hcp Y (ferromagnetic in r²SCAN, unlike the real metal; the moments lower that metal by about 40 meV per Y atom), ferromagnetic fcc Co (lower in r²SCAN than its usual form) and fcc Al.", "Our list of phases has no other structure of this formula, so none was compared.", "r²SCAN puts the magnetic metals Cr, Fe and Co too low in energy beside many of their compounds, so one that has been made can seem unstable, most of all where that element is among its competing phases. In our tests, the formation energies of CoSb, Co₂P, Zr₂Co, HfCo₂, FeGe, FeSi and Cr₃Si lay about 0.1 to 0.2 eV per atom above measured ones, but those of Pt's alloys with Cr or Fe (CrPt₃, FePt, FePt₃ and Fe₃Pt) lay about as far below.", "r²SCAN can give a metal moments that are too large, or that the real one lacks, and can choose the wrong order."], "caution": "Some of these results are doubtful; see the notes after them.", "structure": {"cell": {"a": 4.162, "b": 10.314, "c": 20.461}, "sites": [["Y", "4c", 0, 0.2791, 0.25], ["Y", "8f", 0, -0.0067, 0.1558], ["Y", "8f", 0, 0.2843, 0.0654], ["Co", "4c", 0, 0.5861, 0.25], ["Co", "8f", 0, 0.3146, 0.6529], ["Co", "8f", 0, 0.4258, 0.5581], ["Al", "4a", 0, 0, 0]], "relaxed_in": "r²SCAN", "before_relaxation": {"source": "a guess, made by putting other elements into another crystal's structure, and relaxing or resizing it with learned potentials", "space_group": "Cmcm", "cell": {"a": 4.112, "b": 10.188, "c": 20.522}, "sites": [["Y", "4c", 0, 0.2917, 0.25], ["Y", "8f", 0, 0.0045, 0.1559], ["Y", "8f", 0, 0.2928, 0.0647], ["Co", "4c", 0, 0.5974, 0.25], ["Co", "8f", 0, 0.3021, 0.6525], ["Co", "8f", 0, 0.4197, 0.5587], ["Al", "4a", 0, 0, 0]]}}, "values": {"formation_energy_eV_per_atom": -0.176, "energy_above_hull_meV_per_atom": 17, "cohesive_energy_eV_per_atom": 4.52, "band_gap_eV": 0.0, "states_at_fermi_level_per_eV_per_atom": 0.7, "unenhanced_sommerfeld_coefficient_mJ_per_K2_per_mol_of_atoms": 1.64, "density_g_per_cm3": 5.79, "volume_Å3_per_atom": 19.96, "magnetic_order": "antiferromagnetic", "kind_of_order_is_decided_in_this_method": true, "net_moment_μB_per_formula_unit": 0.0, "dimensions_of_bonding": 3, "is_polar": false, "nearest_neighbours_Å": {"Co–Co": 2.24, "Co–Al": 2.52, "Y–Co": 2.87}, "neighbours": {"Y1": "7 Co (2 at 2.88, 4 at 3.03 and 1 at 3.17 Å) and 6 Y (2 at 3.52 and 4 at 3.60 Å)", "Y2": "7 Co at 2.87 to 3.18 Å, 1 Al at 3.19 Å and 6 Y (3 at 3.52, 1 at 3.53 and 2 at 3.60 Å)", "Y3": "6 Co at 2.92 to 3.01 Å, 3 Al (1 at 3.22 and 2 at 3.33 Å) and 5 Y (2 at 3.46, 2 at 3.52 and 1 at 3.53 Å)", "Co1 and Co2": "2 Co at 2.24 to 2.25 Å (122 to 125° apart) and 7 Y at 2.87 to 3.18 Å", "Co3": "2 Co at 2.25 and 2.83 Å, 2 Al at 2.52 Å and 6 Y (1 at 2.92, 1 at 2.99 and 4 at 3.01 Å)", "Al": "4 Co at 2.52 Å and 8 Y (2 at 3.19, 2 at 3.22 and 4 at 3.33 Å) [icosahedron]"}, "lowest_mixture_of_other_formulas": [{"formula": "Y3Co8", "space_group": "Im-3m", "share_of_atoms": 0.467, "formation_energy_eV_per_atom": -0.14, "structure_is_by_analogy": true}, {"formula": "Y8CoAl3", "space_group": "P6_3mc", "share_of_atoms": 0.364, "formation_energy_eV_per_atom": -0.295, "structure_is_by_analogy": true}, {"formula": "YCo", "space_group": "R-3m", "share_of_atoms": 0.17, "formation_energy_eV_per_atom": -0.116, "structure_is_from": "the Materials Project"}], "energy_above_that_mixture_meV_per_atom": 17}, "notes_on_the_results": {"notes": ["In its magnetic order, a distortion strains the crystal by up to 0.5% and shifts atoms by up to 0.03 Å, which is averaged out in the structure that is given."]}, "run_times": {"relaxation_and_ground_state": ["The learned potential PET-OMat, first guess at the structure, which DFT may not use (22 atoms): 11 s on 4 vCPUs (AMD EPYC).", "r²SCAN single point (22 atoms, 24 k-points, spin-polarised): 65 s on 4 vCPUs (Intel Xeon).", "r²SCAN single point, 79 runs: from 17 s (22 atoms, 96 k-points, light settings) to 2.5 min (44 atoms, 144 k-points, spin-polarised) on 16 vCPUs, summing to 87 min.", "r²SCAN relaxation, 3 runs (spin-polarised): from 73 s (22 atoms, 120 k-points, 7 steps) to 4.6 min (44 atoms, 60 k-points, 5 steps) on 16 vCPUs, summing to 8.4 min.", "r²SCAN single point, with its SCF unconverged (44 atoms, 48 k-points, spin-polarised, light settings): 12 min on 16 vCPUs (Intel Xeon).", "r²SCAN single point (44 atoms, 48 k-points, spin-polarised, light settings): 15 min on 32 vCPUs (Intel Xeon).", "r²SCAN single point, 6 runs (22 atoms, 96 k-points, spin-polarised, light settings): 4.5 to 24 min each on 16 vCPUs (Intel Xeon), summing to 81 min.", "r²SCAN single point with band energies (44 atoms, 144 k-points, bands at 128 k-points, spin-polarised): 6.9 min on 16 vCPUs (Intel Xeon).", "Together these used 60 vCPU-hours."]}}